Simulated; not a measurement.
{"fragment": "N", "formula": "N", "face": "HfSi(210)", "about": "Part of a network of reactions for the thermal atomic layer deposition of HfSi on itself. The slab was cut from the crystal at rev-vdW-DF2's lattice (a = 6.878, b = 3.778, c = 5.234 Å), and is 6.0 Å thick, with its lowest 42% of atoms held and Si outermost. In rev-vdW-DF2 it had the lowest surface energy of 39 endings of 9 low-index faces that aren't polar, each in its smallest cell, at chemical potentials midway between those of the film's equilibria with its two neighbouring solids. In rev-vdW-DF2's tests of this slab with Cl, CO and an adatom, a finer k-mesh than the energies' moved an energy of adsorption by up to 0.004 eV (0.2%), a wider cell (where the site was the same) by 0.009 eV (0.5%), and more held layers by 0.07 eV (4.1%), where the percentages are of those energies' mean size.", "method": "Plane-wave PAW DFT. rev-vdW-DF2 made the structures and vibrations, from starts that learned potentials proposed, and r²SCAN+rVV10, optB88-vdW and RPBE are single points on those structures. optB88-vdW is close kin to rev-vdW-DF2, so their agreement shows little, and RPBE has no dispersion, so it binds large fragments too weakly. A star marks what is adsorbed. Each fragment is alone in its cell on a clean face, where a film that grows is crowded and rough. Energies are electronic, with no zero-point energy unless they say so. The slab is Hf24Si24, with its lowest 20 atoms held, in a cell of 1.07 nm² by 20 Å, with a dipole correction. Its k-mesh is 2×2 shifted for structures and 3×3 for energies, which are extrapolated from a Gaussian smearing of 0.2 eV. Each energy had a search for lower electronic states. rev-vdW-DF2's also tested for a magnet, and the other methods have spin only where it found one. Free molecules and solids were relaxed in rev-vdW-DF2 too, in cells and meshes of their own, and each method has one cutoff for them and the slab. Atoms count as bonded within 1.22 times the sum of their covalent radii plus 0.1 Å, and hollows of different stacking aren't told apart. Wavenumbers are with the slab held still, so by the reduced mass the stretch of a bond to one of its atoms is too low, by up to about half where that atom is much the lighter.", "search": "The learned potential PET-MAD relaxed 32 starts, which were made by docking it at random sites. Another learned potential relaxed 48 more starts. DFT relaxed 2 of the proposed structures.", "known_errors": ["Against 9 binding energies of H, O and small molecules on Ru, Rh and Ir, derived from measurements, the mean absolute error was 0.33 eV (29% of the mean size) in rev-vdW-DF2, 0.49 (43%) in r²SCAN+rVV10, 0.33 (29%) in optB88-vdW and 0.29 (25%) in RPBE. In rev-vdW-DF2, all of them were too strong. RPBE's error is mostly that of NH₃ and two alkanes, which it binds too weakly or not at all. In rev-vdW-DF2, 7 differences between them of over 0.2 eV (0.61 on average) were 25% off, and 100% had the right sign. So rev-vdW-DF2 missed our pass mark (0.2 eV and 25%, with differences under 50% off and 85% right in sign). Trends between faces are barely tested. No measured case had a halogen, a precursor or a large ligand, or was on Mo or a compound.", "A random 75 early fragments were searched again, about three times as hard and from another seed. In rev-vdW-DF2 that found a state over 0.1 eV lower (3% of a mean formation energy) in 6 of them, by at most 0.8 eV. The larger ones among them had had about 50 to 65 starts on PET-MAD, where later ones have 112."], "formation_energy_eV": {"reaction": "NH3(g) → N* + 1.5 H2(g)", "rev-vdW-DF2": -0.5, "r²SCAN+rVV10": -0.43, "optB88-vdW": -0.6, "RPBE": -0.06, "range": "0.54 eV, 136% of their mean size (0.17 eV without RPBE)", "signs": "agree"}, "in_rev-vdW-DF2": {"bonded": "N to 2 Hf and 1 Si", "bonds_to_the_slab_Å": {"N1–Si(s)": [1.77], "N1–Hf(s)": [2.06, 2.1]}, "bader_charge_e": -1.8, "work_function_eV": {"clean": 4.4, "with_it": 4.57}, "d_band_centre_of_the_bonded_atoms_when_clean_eV": 1.43, "largest_move_of_a_slab_atom_Å": 0.18, "wavenumbers_cm-1": "440 494 557", "poses_and_their_eV_above_it_on_the_structures_mesh": [["N to 2 Hf and 1 Si", 0.0], ["N to 2 Hf and 1 Si", 0.35]], "structure_Å": "N1 0.00 0.00 0.60; Hf(s) -0.31 1.57 -0.76; Hf(s) -0.94 -1.56 -0.36; Si(s) 1.59 -0.56 0.07"}, "run_times": ["a search for a fragment's poses with the learned potential PET-MAD (49 atoms): 43 s on 16 vCPUs (AMD EPYC).", "relaxations with a learned potential, and not DFT (49 atoms): 4 s on one shared H100.", "rev-vdW-DF2 relaxation of a slab, 3 runs (48 to 49 atoms): 47 to 78 s each on 16 vCPUs (AMD EPYC, Intel Xeon).", "rev-vdW-DF2 single point on a slab, with a search for lower electronic states, 3 runs (48 to 49 atoms): 19 to 487 s each on 16 vCPUs (AMD EPYC, Intel Xeon).", "r²SCAN+rVV10 single point on a slab, with a search for lower electronic states, 2 runs (48 to 49 atoms): 157 to 219 s each on 16 vCPUs (Intel Xeon).", "optB88-vdW single point on a slab, with a search for lower electronic states, 2 runs (48 to 49 atoms): 28 to 36 s each on 16 vCPUs (AMD EPYC, Intel Xeon).", "RPBE single point on a slab, with a search for lower electronic states, 2 runs (48 to 49 atoms): 28 to 72 s each on 16 vCPUs (AMD EPYC, Intel Xeon).", "rev-vdW-DF2 force constants of an adsorbate by finite differences in the DFT code (49 atoms): 106 s on 16 vCPUs (Intel Xeon)."]}